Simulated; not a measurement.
{"formula": "NaAlI4", "space_group": "Pnma", "property": "Bader charges", "method": {"name": "r²SCAN+rVV10, with Bader's analysis of the density", "program": "our DFT code", "known_error": "In our tests on over 100 crystals, our DFT code's and VASP's mean charges of an element differed by 0.01 e in the median, and by about 0.3 e at most, in perchlorates, where our DFT code's match a calculation with all the electrons."}, "notes": ["A Bader charge is not an oxidation state: in a salt it's usually smaller, and in an alloy it also counts how the atoms share the space.", "Our own script averages the atoms' charges, and gives any maximum of the density on a bond between two like atoms of a non-metal or metalloid to those atoms.", "The values leave out spin–orbit coupling.", "The remaining notes are on the crystal's structure and ground state.", "The gap of a halide in r²SCAN+rVV10 is typically 25 to 35% too narrow, by our tests.", "With spin–orbit coupling a gap in r²SCAN+rVV10 is usually too narrow, so it needn't be nearer the real one than the gap without."], "caution": "The crystal's structure or ground state is in some doubt; see the notes after the results.", "values": {"mean_charges_e": {"Na": 0.88, "Al": 2.19, "I": -0.77}, "mean_basin_volumes_Å3": {"Na": 11.0, "Al": 6.7, "I": 54.1}}, "structure": {"cell": {"a": 14.714, "b": 8.063, "c": 8.014}, "sites": [["Na", "4c", 0.1523, 0.25, 0.0532], ["Al", "4c", 0.3986, 0.25, 0.3026], ["I", "4c", 0.0367, 0.25, 0.3855], ["I", "4c", 0.4483, 0.25, 0.6075], ["I", "8d", 0.2023, 0.4987, 0.7399]], "relaxed_in": "r²SCAN+rVV10", "starting_structure": "a measured one from the Crystallography Open Database"}, "ground_state": {"method": "r²SCAN+rVV10", "program": "our DFT code", "energy_above_hull_meV_per_atom": 0, "magnetic_order": "none"}, "notes_on_the_results": {"notes": ["The remaining notes are on the crystal's structure and ground state.", "The ground state's band edges weren't searched for again with spin–orbit coupling, so its gap with that may be too wide."]}, "run_times": {"this_property": ["Our DFT code, r²SCAN+rVV10 single point with Bader charges (24 atoms, 48 k-points): 31 s on 16 vCPUs (AMD EPYC)."]}}